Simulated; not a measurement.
{"film": "hydrogenated amorphous silicon, with 10% H", "guest": "K", "charge": "+1", "method": "Plane-wave PAW DFT in our DFT code, at Γ, in fixed periodic cells with one added atom of the guest. Many starts were proposed by a learned potential, and r²SCAN found every structure here, with a cutoff of 330 eV, coarse grids and a held total spin. Energies are single points at those structures, with a free spin and the program's search for lower electronic states, in r²SCAN, r²SCAN+rVV10 and PBEsol at 570 eV, and in HSE06 and DD-PBE0 at 510 eV. (The cutoffs are smooth, and the program's warnings quote their upper ends, 10% higher.) Another method may prefer another site, spin or path than r²SCAN's. DD-PBE0 is PBE0 with 1/ε∞ of exact exchange, here 0.09. A full shell with a wide gap was tested for a magnetic state only in r²SCAN. There is no spin–orbit coupling, and no thermal or zero-point term. A cell's highest filled and lowest empty Kohn–Sham levels are given where they lie at the guest, shifted for its images, which can put them outside the gap.", "cells": "The film is modelled by 6 periodic cells, with no surface, which were chosen from 20 for a low energy, a wide gap and few dangling bonds. First learned NEP potentials quenched them from the melt at a median rate of about 20 K/ps and a chosen density, with springs against gas molecules, and the learned PET-MAD-S 1.6 annealed those. r²SCAN, in an earlier build of our DFT code, then aged each by keeping whichever of over 100 local disturbances lowered it, and r²SCAN+rVV10 relaxed it to zero stress. This record uses 3 of them.", "check_against_measurements": "This has only loose comparisons, with trap-limited diffusion in amorphous silicon without hydrogen. r²SCAN's barriers of Cu⁺, Ag⁺ and Li⁺ are 9%, 27% and 41% under those, and neutral Au's is 29% over. In the method's main check, which it missed, singly charged ions' barriers in SiO₂ and As₂Se₃ were about a quarter too low.", "known_errors": "Cells' barriers scatter by a median 21% of their mean. A missed chain leaves a barrier too high, and a missed site too low. Searched twice as hard from another seed, 11 barriers under 2.8 eV moved by a mean of 7% (37% at worst). Higher ones are usually too high: 11 moved by a mean of 12% (39% at worst), mostly downwards. The RPA, at r²SCAN's structures, differed from 113 full shells' barriers by a mean of 4%, and VASP's r²SCAN from 14 barriers by 1%. In cells four times as large, 9 barriers at charge +1 moved by a mean of 1.4%, and 3 other saddles weren't found again. Real films have rarer and deeper traps, and other defects, than a few small cells do.", "film_alone": {"atoms_in_a_cell": {"H": 12, "Si": 108}, "density_g_per_cm3": 2.16, "r²SCAN_permittivity_at_Γ_as_a_median_of_three_cells": {"static": 11.52, "optical": 11.04}, "gap_at_Γ_eV": {"r²SCAN": 1.27, "r²SCAN+rVV10": 1.26, "PBEsol": 1.04, "HSE06": 1.65, "DD-PBE0": 1.51}}, "definitions": "A cell's barrier is the highest top on the lowest chain of hops found that takes the guest from its lowest site to a site at least 10 Å away, and counts from the lowest site. The search, in r²SCAN, pulled the guest from the low sites in many directions, ran elastic bands between some of them, converged the saddles that mattered, and relaxed to both sides of each. The other methods were run only at the first site and r²SCAN's one or two highest tops, so they can miss their own highest. It's that atom's own barrier, with no field and no other defect. The charge is the whole cell's, and the barrier has no correction for its images. The film's strain energy is that of its atoms as they stand, with the guest taken away, over the untouched film. Its lasting change compares the last site with the first, each emptied and relaxed. Two of the film's atoms count as bonded up to 0.33 Å over their covalent radii's sum, unless both are Si, Ge, B or P and they share two or more N, O or C neighbours. A bond is listed as broken or made only if their distance also changes by over 0.5 Å, and a metal's contacts with metals, Si or Ge aren't listed.", "this_charge's_mean_energy_over_the_stablest_at_mid-gap_eV": {"r²SCAN": 0.0, "HSE06": 0.0}, "methods_spread_percent_of_r²SCAN's": 17, "methods_agree_on_the_cells'_order": true, "by_cell": {"cell 1": {"search": "3 paths that a learned potential proposed, 808 pulls and 37 bands met 164 sites and 2 converged saddles, in 57,917 force calls, of which the last 12,305 gained little or nothing.", "r²SCAN": {"lowest_site": {"film's_bonds_changed": {"broken": {"Si–Si": 4}, "made": {"Si–Si": 4}}, "neighbours_Å": "H 2.50, H 2.54, H 2.55, H 2.59, H 2.78, H 2.90", "cell's_moment_μB": 0, "film's_strain_energy_eV": -0.74, "atoms_within_3.6_Å_of_the_guest_xyz": "H 1.45 0.16 2.03; H -1.18 2.13 -0.74; H 0.09 -1.64 -1.95; H -1.29 1.57 1.61; H 2.64 -0.81 -0.26; H 1.14 1.56 -2.17; Si 0.40 -3.05 -1.58; Si -2.68 2.27 -0.72"}, "highest_top": {"distance_from_the_lowest_site_Å": 6.7, "film's_bonds_changed_since_then": {"broken": {"Si–Si": 5}, "made": {"Si–Si": 6}}, "neighbours_Å": "Si 3.00, Si 3.08, Si 3.17, Si 3.24, Si 3.29, Si 3.29, Si 3.30, Si 3.33, Si 3.38", "cell's_moment_μB": 0, "film's_strain_energy_eV": 3.39, "atoms_within_3.6_Å_of_the_guest_xyz": "Si -2.20 1.08 -1.72; Si 0.82 0.58 2.91; Si -0.02 -3.06 0.81; Si 3.00 -0.81 -0.89; Si 1.87 0.31 -2.69; Si 0.42 -1.70 2.79; Si -2.34 2.31 0.26; Si -0.20 1.61 -2.90; Si 2.28 1.84 1.69; H -0.44 1.34 3.14; Si -2.77 -1.19 -1.74"}, "hops": [{"top_eV": 3.18, "top_is": "the highest point of a pull or a band, as no saddle converged", "neighbours_at_the_top_Å": "H 2.40, H 2.46, H 2.50, H 2.51, H 2.56, H 2.78, Si 3.30, Si 3.35", "next_site_eV": 1.4, "neighbours_there_Å": "H 2.46, H 2.50, H 2.52, H 2.54, H 2.56, H 2.72, Si 3.29, Si 3.35", "guest_moves_Å": 3.0, "film's_largest_move_Å": 1.6, "lesser_sites_passed": 4}, {"top_is": "the highest point of a pull or a band, as no saddle converged", "neighbours_at_the_top_Å": "Si 3.00, Si 3.08, Si 3.17, Si 3.24, Si 3.29, Si 3.29, Si 3.30, Si 3.33, Si 3.38", "next_site_eV": 2.79, "neighbours_there_Å": "Si 2.94, Si 2.94, Si 2.98, Si 3.02, Si 3.05, Si 3.22, Si 3.23, Si 3.24, Si 3.25, Si 3.28, Si 3.29", "guest_moves_Å": 4.1, "film's_largest_move_Å": 1.4, "lesser_sites_passed": 1}, {"top_eV": 4.21, "top_is": "the highest point of a pull or a band, as no saddle converged", "neighbours_at_the_top_Å": "Si 2.78, Si 2.81, Si 2.84, Si 2.87, Si 2.91, Si 2.96, Si 2.98", "next_site_eV": 1.39, "neighbours_there_Å": "H 2.38, H 2.49, H 2.56, H 2.76, Si 3.30, Si 3.53, Si 3.64", "guest_moves_Å": 7.3, "film's_largest_move_Å": 0.2, "lesser_sites_passed": 2}, {"top_eV": 2.87, "top_is": "the highest point of a pull or a band, as no saddle converged", "neighbours_at_the_top_Å": "H 2.42, H 2.44, H 2.61, H 2.74, Si 3.24, Si 3.60, Si 3.62", "next_site_eV": 0.75, "neighbours_there_Å": "H 2.41, H 2.44, H 2.64, H 2.73, Si 3.18, Si 3.68", "guest_moves_Å": 0.5, "film's_largest_move_Å": 1.4}, {"top_eV": 4.49, "top_is": "the highest point of a pull or a band, as no saddle converged", "neighbours_at_the_top_Å": "Si 2.78, Si 2.85, Si 2.89, Si 2.91, Si 2.92, Si 2.96, Si 3.00, Si 3.02, Si 3.10, Si 3.12, Si 3.26", "next_site_eV": 2.72, "neighbours_there_Å": "Si 2.86, Si 2.95, Si 2.97, Si 3.02, Si 3.05, Si 3.07, Si 3.18, Si 3.21, Si 3.27, Si 3.45", "guest_moves_Å": 7.4, "film's_largest_move_Å": 1.4, "lesser_sites_passed": 4}, {"top_eV": 4.3, "top_is": "the highest point of a pull or a band, as no saddle converged", "neighbours_at_the_top_Å": "Si 2.77, Si 2.80, Si 2.80, Si 2.86, Si 2.88, Si 2.89, Si 3.18, Si 3.20, Si 3.65", "next_site_eV": 1.29, "neighbours_there_Å": "Si 2.92, Si 3.01, Si 3.11, Si 3.13, Si 3.21, Si 3.23, Si 3.23, Si 3.31, Si 3.35, Si 3.53", "guest_moves_Å": 7.8, "film's_largest_move_Å": 1.5, "lesser_sites_passed": 1}], "film's_bonds_changed_at_the_end": "none", "lasting_change_in_the_film_eV": 0.0}}, "cell 2": {"search": "70 pulls and 5 bands met 34 sites and 1 converged saddles, in 5,130 force calls, of which the last 3,970 gained little or nothing.", "r²SCAN": {"lowest_site": {"film's_bonds_changed": "none", "neighbours_Å": "H 2.42, H 2.47, Si 3.19, Si 3.23, Si 3.29, Si 3.31, Si 3.31, Si 3.33, Si 3.35", "cell's_moment_μB": 0, "film's_strain_energy_eV": 0.22, "atoms_within_3.6_Å_of_the_guest_xyz": "H 2.10 -0.81 -0.89; H 1.80 0.18 1.68; H 1.60 -2.48 0.25; H 2.25 2.04 0.17; Si 0.97 0.63 2.84; Si -0.32 -1.28 -2.90; Si -0.83 2.62 -1.69; Si 1.95 -1.35 -2.27; Si -2.79 -0.72 1.59; Si -0.92 -0.66 3.11; Si -1.49 2.89 0.62; Si -1.58 0.71 -2.85; Si -1.09 -2.89 -1.30; Si 0.55 -3.53 0.18"}, "highest_top": {"distance_from_the_lowest_site_Å": 11.8, "film's_bonds_changed_since_then": "none", "neighbours_Å": "H 2.15, H 2.46, H 2.51, Si 2.88, Si 2.98, Si 3.04, Si 3.28", "cell's_moment_μB": 0, "film's_strain_energy_eV": 1.52, "atoms_within_3.6_Å_of_the_guest_xyz": "H -2.09 0.34 0.39; H 0.50 -1.57 -1.83; H 0.02 0.79 -2.39; Si -2.56 -1.08 0.62; Si 2.75 -0.74 0.48; Si 0.72 2.88 -0.18; Si 1.86 -1.97 -1.37; Si 2.47 1.60 0.78; Si -1.14 -3.00 0.70; H -0.40 -3.21 -0.57; Si 0.63 2.15 -2.42"}, "hops": [{"top_eV": 1.89, "top_is": "the highest point of a pull or a band, as no saddle converged", "neighbours_at_the_top_Å": "H 2.11, H 2.22, H 2.41, H 2.50, H 2.84, Si 2.91, Si 3.12", "next_site_eV": 0.95, "neighbours_there_Å": "H 2.35, H 2.39, H 2.43, H 2.51, H 2.64, H 2.77, Si 2.95, Si 3.04, Si 3.39", "guest_moves_Å": 4.6, "film's_largest_move_Å": 0.7}, {"top_eV": 1.58, "top_is": "the highest point of a pull or a band, as no saddle converged", "neighbours_at_the_top_Å": "H 2.13, H 2.28, H 2.33, H 2.41, H 2.46, Si 3.09", "next_site_eV": 0.67, "neighbours_there_Å": "H 2.36, H 2.37, H 2.49, H 2.60, Si 3.07, Si 3.16, Si 3.19, Si 3.25, Si 3.25, Si 3.57", "guest_moves_Å": 2.9, "film's_largest_move_Å": 1.0}, {"top_eV": 1.46, "top_is": "the highest point of a pull or a band, as no saddle converged", "neighbours_at_the_top_Å": "H 2.66, Si 2.75, Si 2.79, Si 3.09, Si 3.15, Si 3.23, Si 3.40, Si 3.54, Si 3.60", "next_site_eV": 0.06, "neighbours_there_Å": "Si 3.00, Si 3.14, Si 3.22, Si 3.25, Si 3.27, Si 3.29, Si 3.42, Si 3.50, Si 3.53, Si 3.65", "guest_moves_Å": 4.2, "film's_largest_move_Å": 0.8}, {"top_eV": 2.08, "neighbours_at_the_top_Å": "H 2.15, H 2.46, H 2.51, Si 2.88, Si 2.98, Si 3.04, Si 3.28", "next_site_eV": 1.12, "neighbours_there_Å": "H 2.31, H 2.33, H 2.33, H 2.50, Si 3.18, Si 3.19, Si 3.33", "guest_moves_Å": 6.4, "film's_largest_move_Å": 1.9}], "film's_bonds_changed_at_the_end": "none", "lasting_change_in_the_film_eV": 0.0}}, "cell 3": {"search": "4 paths that a learned potential proposed, 139 pulls (15 of them drawing together atoms of the film that had lost a bond) and 4 bands met 49 sites and 0 converged saddles, in 14,654 force calls, of which the last 7,793 gained little or nothing.", "r²SCAN": {"lowest_site": {"film's_bonds_changed": {"broken": {"Si–Si": 4}, "made": {"Si–Si": 4}}, "neighbours_Å": "H 2.47, H 2.49, H 2.70, H 2.78, H 2.89, H 2.91, Si 3.23, Si 3.65", "cell's_moment_μB": 0, "film's_strain_energy_eV": -0.96, "atoms_within_3.6_Å_of_the_guest_xyz": "H 0.38 -2.27 0.89; H -1.16 0.92 2.00; H -2.01 -0.85 1.58; H -1.25 -1.90 -1.60; H 0.60 -1.16 -2.58; H 0.29 2.85 -0.54; H -2.87 0.91 0.26; Si 2.85 1.08 -1.09; Si -0.99 3.01 -1.32; Si -2.72 -1.62 -1.44; Si -3.03 -1.67 0.85"}, "highest_top": {"distance_from_the_lowest_site_Å": 7.3, "film's_bonds_changed_since_then": {"broken": {"Si–Si": 1}, "made": {"Si–Si": 2}}, "neighbours_Å": "H 2.18, H 2.65, Si 2.77, Si 3.06, Si 3.12, Si 3.17, Si 3.23, Si 3.28", "cell's_moment_μB": 0, "film's_strain_energy_eV": 1.14, "atoms_within_3.6_Å_of_the_guest_xyz": "H -0.22 -1.76 -1.27; H 0.62 1.58 -2.03; Si -1.11 1.69 1.90; Si 1.24 -2.17 -1.28; Si -0.86 1.81 -2.20; Si 2.94 -0.50 -0.69; Si -1.67 2.63 -0.15; Si 0.85 1.05 2.87; Si -2.41 -0.27 2.14; Si 2.86 0.55 1.51; Si -1.97 -0.08 -2.96"}, "hops": [{"top_eV": 0.72, "top_is": "the highest point of a pull or a band, as no saddle converged", "neighbours_at_the_top_Å": "H 2.58, H 2.67, H 2.77, Si 3.57, Si 3.69", "next_site_eV": 0.48, "neighbours_there_Å": "H 2.58, H 2.69, H 2.79, Si 3.60, Si 3.72", "guest_moves_Å": 0.9, "film's_largest_move_Å": 1.1}, {"top_eV": 3.15, "top_is": "the highest point of a pull or a band, as no saddle converged", "neighbours_at_the_top_Å": "H 2.24, Si 2.87, Si 3.09, Si 3.18, Si 3.27, Si 3.30, Si 3.36, Si 3.70", "next_site_eV": 2.85, "neighbours_there_Å": "H 2.40, H 2.62, Si 2.81, Si 2.82, Si 3.02, Si 3.08, Si 3.25, Si 3.33, Si 3.33, Si 3.45", "guest_moves_Å": 4.7, "film's_largest_move_Å": 1.7}, {"top_is": "the highest point of a pull or a band, as no saddle converged", "neighbours_at_the_top_Å": "H 2.18, H 2.65, Si 2.77, Si 3.06, Si 3.12, Si 3.17, Si 3.23, Si 3.28", "next_site_eV": 2.27, "neighbours_there_Å": "H 2.33, H 2.59, H 2.77, Si 2.89, Si 2.96, Si 2.99, Si 3.02, Si 3.04, Si 3.19, Si 3.27", "guest_moves_Å": 4.9, "film's_largest_move_Å": 1.9}, {"top_eV": 2.51, "top_is": "the highest point of a pull or a band, as no saddle converged", "neighbours_at_the_top_Å": "H 2.32, H 2.58, H 2.65, Si 2.91, Si 2.98, Si 2.98, Si 3.00, Si 3.01, Si 3.21, Si 3.24", "next_site_eV": 1.97, "neighbours_there_Å": "H 2.32, H 2.59, H 2.65, Si 2.91, Si 2.99, Si 2.99, Si 2.99, Si 3.00, Si 3.21, Si 3.25", "guest_moves_Å": 0.0, "film's_largest_move_Å": 1.1}, {"top_eV": 2.39, "top_is": "the highest point of a pull or a band, as no saddle converged", "neighbours_at_the_top_Å": "H 2.21, H 2.58, H 2.79, Si 2.81, Si 2.86, H 2.90, Si 3.15, Si 3.24, Si 3.56", "next_site_eV": 0.0, "neighbours_there_Å": "H 2.47, H 2.49, H 2.70, H 2.78, H 2.89, H 2.91, Si 3.23, Si 3.65", "guest_moves_Å": 5.0, "film's_largest_move_Å": 0.5}], "film's_bonds_changed_at_the_end": "none", "lasting_change_in_the_film_eV": 0.0}}}, "doubts": ["Some of these results are doubtful; see the notes after them."], "notes_on_the_results": {"doubts": ["The highest top in cell 1 is the highest point of a pull or a band, as no saddle converged, so it's rough, and more often too high than too low.", "At the highest top in cell 3, in PBEsol, an electron lies in the film, away from the guest.", "The highest top in cell 3 is the highest point of a pull or a band, as no saddle converged, so it's rough."]}, "run_times": ["further relaxations at one charge, in r²SCAN at the searches' cutoff, in our DFT code, 3 runs (121 atoms): 1,513 to 3,135 s each on 8 vCPUs (AMD EPYC, Intel Xeon).", "a stretch of the search for hops, in r²SCAN at the searches' cutoff, in our DFT code, 7 runs (121 atoms): 2,384 to 7,894 s each on 8 vCPUs (AMD EPYC, Intel Xeon).", "searches for saddles and their ends with a learned potential, and not DFT, 4 runs (121 atoms): 168 to 396 s each on one shared H100.", "saddles from proposed paths, in r²SCAN at the searches' cutoff, in our DFT code, 2 runs (121 atoms): 7,026 to 10,359 s each on 8 vCPUs (AMD EPYC).", "a stretch of the search for hops, in r²SCAN at the searches' cutoff, in our DFT code, 6 runs (121 atoms): 556 to 8,518 s each on 16 vCPUs (AMD EPYC, Intel Xeon, Intel Xeon 6975P-C).", "a stretch of the search for hops, in r²SCAN at the searches' cutoff, in our DFT code, 3 runs (121 atoms): 964 to 2,478 s each on one H100.", "bands that could complete a lower chain, in r²SCAN at the searches' cutoff, in our DFT code, 2 runs (121 atoms): 27 to 36 s each on one H100.", "single points in r²SCAN, with the search for lower states, in our DFT code, 11 runs (120 to 121 atoms): 98 to 645 s each on 8 vCPUs (AMD EPYC, AMD EPYC 9755, Intel Xeon).", "single points in r²SCAN, then r²SCAN+rVV10, then PBEsol, with the search for lower states, in our DFT code, 8 runs (121 atoms): 97 to 463 s each on 8 vCPUs (AMD EPYC, AMD EPYC 9755, Intel Xeon, Intel Xeon 6975P-C).", "single points in HSE06, then DD-PBE0, with the search for lower states, in our DFT code, 5 runs (121 atoms): 26 to 40 s each on one H100.", "relaxations of the film with the guest taken out, in r²SCAN at the searches' cutoff, in our DFT code, 3 runs (120 atoms): 968 to 3,995 s each on 4 vCPUs (AMD EPYC, AMD EPYC 9755, Intel Xeon).", "single points in HSE06, then DD-PBE0, with the search for lower states, in our DFT code, 3 runs (121 atoms): 23 to 27 s each on one H200."]}